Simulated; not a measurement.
{"formula": "CsCd2NpBr8", "space_group": "P-3", "property": "relaxed structure and formation energy", "method": {"name": "r²SCAN+rVV10", "program": "dft", "known_error": "On compounds of Pa to Cm in our tests, with or without rVV10, it missed over 50 measured formation enthalpies by 0.07 to 0.08 eV per atom and 147 volumes by 2.2% on average."}, "notes": ["A learned potential took the relaxation's first steps, and DFT finished it. No distortion of lower symmetry was looked for, except any that an order of spins or orbitals brings, so the crystal may be unstable against one.", "The values with spin–orbit coupling rest on a further run, with no atom moved and the spins started along c. All the others leave it out. With Pa to Cm we haven't tested the coupling's effect on the formation energy against measurement, and it can differ much between functionals and between programs.", "The hull is built from a list of measured and predicted phases of these elements, in the same method. Most of those were relaxed by a learned potential and then loosely by DFT, which in a few left the potential's cell as it was.", "In our tests the cohesive energies of Th to Cm missed by up to 1 eV per atom.", "A label such as Br1 counts that element's sites, in the structure's order.", "The formation energy is relative to bcc Cs, hcp Cd, α-Np and solid Br₂.", "Our list of phases has no other structure of this formula, so none was compared.", "A partly filled 5f shell has several states in r²SCAN, and a calculation can end in one that is up to 0.1 eV per atom above the lowest, with another gap and another ranking of the magnetic orders.", "The moments on neptunium are the spins alone, without the orbital moment, which opposes the spin and is usually as large or larger. The real moments on neptunium, and their order, may be quite different, or they may vanish.", "Neptunium has no stable isotope, so this crystal is radioactive.", "r²SCAN+rVV10 can choose the wrong magnetic order, or give one to a crystal that really has none."], "caution": "Some of these results are doubtful; see the notes after them.", "values": {"formation_energy_eV_per_atom": -1.447, "energy_above_hull_meV_per_atom": 90, "cohesive_energy_eV_per_atom": 3.13, "band_gap_eV": 1.89, "gap_is_direct": true, "least_direct_gap_eV": 1.89, "density_g_per_cm3": 4.87, "volume_Å3_per_atom": 35.08, "magnetic_order": "ferromagnetic", "kind_of_order_is_decided_in_this_method": false, "net_moment_μB_per_formula_unit": 4.0, "formation_energy_with_spin_orbit_eV_per_atom": -1.425, "band_gap_with_spin_orbit_eV": 1.86, "dimensions_of_bonding": 3, "is_polar": false, "nearest_neighbours_Å": {"Cd–Br": 2.52, "Np–Br": 2.89, "Cs–Br": 3.99}, "neighbours": {"Cs": "12 Br (6 at 3.99 and 6 at 4.04 Å) [CsBr₁₂ cuboctahedron]", "Cd": "4 Br (1 at 2.52 and 3 at 2.64 Å) [CdBr₄ tetrahedron]", "Np": "6 Br at 2.89 Å [NpBr₆ octahedron, angles 86 to 94°]", "Br1": "1 Cd at 2.52 Å and 3 Cs at 3.99 Å", "Br2": "1 Cd at 2.64 Å, 1 Np at 2.89 Å and 1 Cs at 4.04 Å"}, "lowest_mixture_of_other_formulas": [{"formula": "CsCdBr3", "space_group": "P6_3/mmc", "share_of_atoms": 0.417, "formation_energy_eV_per_atom": -1.498, "structure_is_from": "the Materials Project"}, {"formula": "NpBr3", "space_group": "P6_3/m", "share_of_atoms": 0.333, "formation_energy_eV_per_atom": -1.952, "structure_is_from": "the Materials Project"}, {"formula": "CdBr2", "space_group": "P6_3mc", "share_of_atoms": 0.25, "formation_energy_eV_per_atom": -1.048, "structure_is_from": "the Materials Project"}], "energy_above_that_mixture_meV_per_atom": 90}, "structure": {"cell": {"a": 6.904, "c": 10.199}, "sites": [["Cs", "1a", 0, 0, 0], ["Cd", "2d", "1/3", "2/3", 0.2332], ["Np", "1b", 0, 0, 0.5], ["Br", "2d", "1/3", "2/3", -0.0139], ["Br", "6g", 0.0284, 0.3439, 0.6733]], "relaxed_in": "r²SCAN+rVV10", "before_relaxation": {"source": "a calculated one from the Alexandria database", "space_group": "P-3", "cell": {"a": 7.132, "c": 10.669}, "sites": [["Cs", "1a", 0, 0, 0], ["Cd", "2d", "1/3", "2/3", 0.2463], ["Np", "1b", 0, 0, 0.5], ["Br", "2d", "1/3", "2/3", 0.0074], ["Br", "6g", 0.0182, 0.3302, 0.6663]]}}, "notes_on_the_results": {"notes": ["The lowest orders that were compared lie within 1 meV per magnetic atom of each other, so in this method the crystal would order only below about 10 K, if at all, unless other pairs of spins couple more strongly.", "Through its 4 Br, Cd shares corners with 3 Np. Through its 6 Br, Np shares corners with 6 Cd. That count leaves out Cs.", "The magnetic order is undecided, since the lowest states are too close to rank with confidence.", "The band gap is direct, at Γ. Both edges of the gap belong to the majority spin. The conduction bands are as low at A, to within 0.01 eV. r²SCAN puts the filled 5f levels of neptunium too high and the empty ones too low, so the real gap may be much wider than r²SCAN's, as it was by 1.5 to 2 eV in our tests of three dioxides."]}, "run_times": {"relaxation_and_ground_state": ["The learned potential PET-OMat, first guess at the structure, which DFT may not use (12 atoms): 7 s on 4 vCPUs (AMD EPYC).", "r²SCAN+rVV10 single point, 4 runs (spin-polarised): from 41 s (12 atoms, 18 k-points, light settings) to 2.2 min (12 atoms, 24 k-points) on 4 vCPUs (Intel Xeon), summing to 4.8 min.", "r²SCAN+rVV10 single point, 2 runs (24 atoms, 16 k-points, spin-polarised, light settings): 52 to 53 s each on 16 vCPUs (Intel Xeon).", "r²SCAN+rVV10 relaxation, 3 runs (spin-polarised): from 95 s (12 atoms, 150 k-points, 2 steps) to 2.6 min (12 atoms, 24 k-points, 13 steps) on 16 vCPUs, summing to 6.4 min.", "r²SCAN+rVV10 single point with band energies, 3 runs (12 atoms, spin-polarised): from 66 s (18 k-points, bands at 14 k-points) to 92 s (150 k-points, bands at 49 k-points) on 16 vCPUs (Intel Xeon), summing to 3.9 min.", "r²SCAN+rVV10+SOC single point with band energies (12 atoms, 18 k-points, bands at 14 k-points): 66 s on 16 vCPUs (AMD EPYC).", "Together these used 3.8 vCPU-hours."]}}